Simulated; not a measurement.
{"material": "amorphous B₀.₉Hf₀.₁O₀.₉₄N₀.₄ on 4H-SiC", "family": "amorphous insulators on GaN and silicon carbide", "design": {"channel": "4H-SiC", "host": "B", "guest": "Hf", "share": 0.1, "nitrogen": 0.3}, "what": "one periodic stack of amorphous B₀.₉Hf₀.₁O₀.₉₄N₀.₄ and 4H-SiC(0001), with two interfaces", "formula": "Hf5B49C120H24N25O58Si120", "method": "Quenched from the melt with the learned potential PET-MAD, and partly relaxed in r²SCAN with the channel's inner planes held. The barriers use this stack's line-up, HSE06 edges for the channel, and dielectric-dependent PBE0 edges for the vibrating glass. The channel is two mirrored halves, whose backs are capped with hydrogen and face each other across a gap.", "check_against_measurements": {"summary": "Barriers for holes were compared with 18 photoemission values from three groups, mostly of simple oxides on GaN. A change of insulator within one group's values was 0.63 eV off, against 1.03 eV for predicting no change, but among the metal oxides alone it was hardly better than predicting no change. Barriers for electrons failed the same check (1.6 eV off, no better than no change), and oxynitrides, the interface's own dipole and the other properties are unchecked.", "properties": {"barrier for holes": {"bar": "missed, with an error in a change of 0.63 eV, where 0.5 was allowed and predicting no change gives 1.03", "least_change_taken_as_resolved": "0.65 eV"}}, "failed": {"barrier for electrons": "an error in a change of 1.63 eV, against a bar of 0.50 and 1.60 for predicting no change"}}, "known_limit": "Against 12 measured cases on GaN and SiC, ten of this method's conduction edges were within about 0.8 eV, as often high as low. MgO's was about 3 eV too low, and that of an oxide of Al and Ti 1.5 eV too high. So a change in the barrier for electrons between insulators was no better than predicting none.", "caveats": ["By our own rule, a cell is partly crystallised if its cations' strongest Bragg peak is over half a perfect crystal's. Glassy ones have 0.15 to 0.4 of it, and some lie between.", "The hybrid's gaps of these glasses can miss those of real films by about 2 eV either way. Silica's is 9.9 eV against a measured 8.9 (Afanas'ev and Stesmans, 2000), and MgO's barriers on GaN are 2.3 eV for holes and 0.1 for electrons, against a measured 1.2 and 2.8 (Supardan and colleagues, 2019)."], "quench_ps": 13.8, "partly_crystallised": false, "strongest_bragg_peak_of_the_cations": 0.2, "barriers_ev": {"electrons": 1.944, "holes": 2.177}, "r2scan_gap_at_one_k_point_ev": 1.496, "largest_force_left_ev_angstrom": 0.162, "structure_from_learned_potential": {"lattice_angstrom": [[9.228, 5.328, 0.0], [-9.228, 5.328, 0.0], [0.0, 0.0, 47.024]], "sites_fractional": [["Si", 0.0026, 0.5021, 0.5837], ["Si", 0.1622, 0.8308, 0.5834], ["Si", 0.9945, 0.9987, 0.5815], ["Si", 0.167, 0.3346, 0.575], ["Si", 0.3553, 0.6758, 0.5841], ["Si", 0.32, 0.1599, 0.5835], ["Si", 0.5082, 0.5027, 0.5854], ["Si", 0.6749, 0.8399, 0.5801], ["Si", 0.4921, 0.9949, 0.5852], ["Si", 0.6696, 0.337, 0.5835], ["Si", 0.8377, 0.6685, 0.5819], ["Si", 0.8338, 0.1688, 0.5821], ["C", 0.1752, 0.6674, 0.5718], ["C", 0.3282, 0.9991, 0.57], ["C", 0.1616, 0.1655, 0.5679], ["C", 0.3381, 0.4998, 0.5708], ["C", 0.507, 0.839, 0.5682], ["C", 0.4961, 0.3298, 0.5715], ["C", 0.6682, 0.6663, 0.5693], ["C", 0.8363, 0.006, 0.5676], ["C", 0.6643, 0.1664, 0.5716], ["C", 0.8369, 0.501, 0.5687], ["C", 0.9992, 0.8347, 0.5686], ["C", 0.0003, 0.3357, 0.5685], ["Si", 0.1687, 0.6673, 0.5303], ["Si", 0.3327, 1.0, 0.5299], ["Si", 0.1658, 0.1656, 0.5279], ["Si", 0.3354, 0.5009, 0.529], ["Si", 0.5005, 0.8347, 0.529], ["Si", 0.4993, 0.3324, 0.5302], ["Si", 0.6666, 0.6656, 0.5293], ["Si", 0.8336, 0.001, 0.5283], ["Si", 0.6654, 0.1662, 0.5301], ["Si", 0.8341, 0.5003, 0.5291], ["Si", 0.9995, 0.8332, 0.5289], ["Si", 0.9993, 0.3337, 0.5282], ["C", 0.1667, 0.5, 0.516], ["C", 0.3333, 0.8333, 0.516], ["C", 0.1667, 1.0, 0.516], ["C", 0.3333, 0.3333, 0.516], ["C", 0.5, 0.6667, 0.516], ["C", 0.5, 0.1667, 0.516], ["C", 0.6667, 0.5, 0.516], ["C", 0.8333, 0.8333, 0.516], ["C", 0.6667, 1.0, 0.516], ["C", 0.8333, 0.3333, 0.516], ["C", 0.0, 0.6667, 0.516], ["C", 0.0, 0.1667, 0.516], ["Si", 0.1667, 0.5, 0.4757], ["Si", 0.3333, 0.8333, 0.4757], ["Si", 0.1667, 1.0, 0.4757], ["Si", 0.3333, 0.3333, 0.4757], ["Si", 0.5, 0.6667, 0.4757], ["Si", 0.5, 0.1667, 0.4757], ["Si", 0.6667, 0.5, 0.4757], ["Si", 0.8333, 0.8333, 0.4757], ["Si", 0.6667, 1.0, 0.4757], ["Si", 0.8333, 0.3333, 0.4757], ["Si", 0.0, 0.6667, 0.4757], ["Si", 0.0, 0.1667, 0.4757], ["C", 0.1667, 0.6667, 0.4623], ["C", 0.3333, 0.0, 0.4623], ["C", 0.1667, 0.1667, 0.4623], ["C", 0.3333, 0.5, 0.4623], ["C", 0.5, 0.8333, 0.4623], ["C", 0.5, 0.3333, 0.4623], ["C", 0.6667, 0.6667, 0.4623], ["C", 0.8333, 0.0, 0.4623], ["C", 0.6667, 0.1667, 0.4623], ["C", 0.8333, 0.5, 0.4623], ["C", 0.0, 0.8333, 0.4623], ["C", 0.0, 0.3333, 0.4623], ["Si", 0.1667, 0.6667, 0.4221], ["Si", 0.3333, 0.0, 0.4221], ["Si", 0.1667, 0.1667, 0.4221], ["Si", 0.3333, 0.5, 0.4221], ["Si", 0.5, 0.8333, 0.4221], ["Si", 0.5, 0.3333, 0.4221], ["Si", 0.6667, 0.6667, 0.4221], ["Si", 0.8333, 0.0, 0.4221], ["Si", 0.6667, 0.1667, 0.4221], ["Si", 0.8333, 0.5, 0.4221], ["Si", 0.0, 0.8333, 0.4221], ["Si", 0.0, 0.3333, 0.4221], ["C", 1.0, 0.5, 0.4089], ["C", 0.1667, 0.8333, 0.4089], ["C", 0.0, 0.0, 0.4089], ["C", 0.1667, 0.3333, 0.4089], ["C", 0.3333, 0.6667, 0.4089], ["C", 0.3333, 0.1667, 0.4089], ["C", 0.5, 0.5, 0.4089], ["C", 0.6667, 0.8333, 0.4089], ["C", 0.5, 1.0, 0.4089], ["C", 0.6667, 0.3333, 0.4089], ["C", 0.8333, 0.6667, 0.4089], ["C", 0.8333, 0.1667, 0.4089], ["Si", 1.0, 0.5, 0.3686], ["Si", 0.1667, 0.8333, 0.3686], ["Si", 0.0, 0.0, 0.3686], ["Si", 0.1667, 0.3333, 0.3686], ["Si", 0.3333, 0.6667, 0.3686], ["Si", 0.3333, 0.1667, 0.3686], ["Si", 0.5, 0.5, 0.3686], ["Si", 0.6667, 0.8333, 0.3686], ["Si", 0.5, 1.0, 0.3686], ["Si", 0.6667, 0.3333, 0.3686], ["Si", 0.8333, 0.6667, 0.3686], ["Si", 0.8333, 0.1667, 0.3686], ["C", 0.1667, 0.6667, 0.3552], ["C", 0.3333, 0.0, 0.3552], ["C", 0.1667, 0.1667, 0.3552], ["C", 0.3333, 0.5, 0.3552], ["C", 0.5, 0.8333, 0.3552], ["C", 0.5, 0.3333, 0.3552], ["C", 0.6667, 0.6667, 0.3552], ["C", 0.8333, 0.0, 0.3552], ["C", 0.6667, 0.1667, 0.3552], ["C", 0.8333, 0.5, 0.3552], ["C", 0.0, 0.8333, 0.3552], ["C", 0.0, 0.3333, 0.3552], ["H", 0.1667, 0.6667, 0.3324], ["H", 0.3333, 0.0, 0.3324], ["H", 0.1667, 0.1667, 0.3324], ["H", 0.3333, 0.5, 0.3324], ["H", 0.5, 0.8333, 0.3324], ["H", 0.5, 0.3333, 0.3324], ["H", 0.6667, 0.6667, 0.3324], ["H", 0.8333, 0.0, 0.3324], ["H", 0.6667, 0.1667, 0.3324], ["H", 0.8333, 0.5, 0.3324], ["H", 0.0, 0.8333, 0.3324], ["H", 0.0, 0.3333, 0.3324], ["Si", 0.0027, 0.4996, 0.9998], ["Si", 0.1642, 0.8336, 0.9999], ["Si", 0.9985, 0.0026, 0.9993], ["Si", 0.1733, 0.3353, 0.9987], ["Si", 0.3332, 0.6729, 0.0026], ["Si", 0.3333, 0.1669, 0.9987], ["Si", 0.4975, 0.5038, 1.0], ["Si", 0.6571, 0.8276, 0.0004], ["Si", 0.5025, 0.9992, 0.0013], ["Si", 0.67, 0.3356, 0.0014], ["Si", 0.8289, 0.6613, 0.999], ["Si", 0.8278, 0.1647, 0.9995], ["C", 0.1641, 0.6674, 0.014], ["C", 0.3335, 0.0001, 0.0125], ["C", 0.1671, 0.1669, 0.0133], ["C", 0.3318, 0.5029, 0.014], ["C", 0.4987, 0.8342, 0.0158], ["C", 0.5001, 0.3354, 0.0122], ["C", 0.6664, 0.6663, 0.0133], ["C", 0.8284, 0.9979, 0.0121], ["C", 0.6659, 0.1681, 0.0141], ["C", 0.8364, 0.501, 0.0138], ["C", 0.9957, 0.8326, 0.012], ["C", 0.9999, 0.3297, 0.0117], ["Si", 0.1659, 0.6669, 0.0539], ["Si", 0.3331, 0.0, 0.0531], ["Si", 0.1668, 0.1669, 0.0532], ["Si", 0.333, 0.5002, 0.0537], ["Si", 0.5, 0.8334, 0.0547], ["Si", 0.4997, 0.3337, 0.0531], ["Si", 0.6668, 0.6666, 0.0534], ["Si", 0.8325, 0.9997, 0.053], ["Si", 0.6667, 0.1669, 0.0539], ["Si", 0.8342, 0.5006, 0.0537], ["Si", 0.9989, 0.8331, 0.0529], ["Si", 0.0, 0.3322, 0.0528], ["C", 0.1667, 0.5, 0.0668], ["C", 0.3333, 0.8333, 0.0668], ["C", 0.1667, 1.0, 0.0668], ["C", 0.3333, 0.3333, 0.0668], ["C", 0.5, 0.6667, 0.0668], ["C", 0.5, 0.1667, 0.0668], ["C", 0.6667, 0.5, 0.0668], ["C", 0.8333, 0.8333, 0.0668], ["C", 0.6667, 1.0, 0.0668], ["C", 0.8333, 0.3333, 0.0668], ["C", 0.0, 0.6667, 0.0668], ["C", 0.0, 0.1667, 0.0668], ["Si", 0.1667, 0.5, 0.1071], ["Si", 0.3333, 0.8333, 0.1071], ["Si", 0.1667, 1.0, 0.1071], ["Si", 0.3333, 0.3333, 0.1071], ["Si", 0.5, 0.6667, 0.1071], ["Si", 0.5, 0.1667, 0.1071], ["Si", 0.6667, 0.5, 0.1071], ["Si", 0.8333, 0.8333, 0.1071], ["Si", 0.6667, 1.0, 0.1071], ["Si", 0.8333, 0.3333, 0.1071], ["Si", 0.0, 0.6667, 0.1071], ["Si", 0.0, 0.1667, 0.1071], ["C", 0.1667, 0.6667, 0.1205], ["C", 0.3333, 0.0, 0.1205], ["C", 0.1667, 0.1667, 0.1205], ["C", 0.3333, 0.5, 0.1205], ["C", 0.5, 0.8333, 0.1205], ["C", 0.5, 0.3333, 0.1205], ["C", 0.6667, 0.6667, 0.1205], ["C", 0.8333, 0.0, 0.1205], ["C", 0.6667, 0.1667, 0.1205], ["C", 0.8333, 0.5, 0.1205], ["C", 0.0, 0.8333, 0.1205], ["C", 0.0, 0.3333, 0.1205], ["Si", 0.1667, 0.6667, 0.1606], ["Si", 0.3333, 0.0, 0.1606], ["Si", 0.1667, 0.1667, 0.1606], ["Si", 0.3333, 0.5, 0.1606], ["Si", 0.5, 0.8333, 0.1606], ["Si", 0.5, 0.3333, 0.1606], ["Si", 0.6667, 0.6667, 0.1606], ["Si", 0.8333, 0.0, 0.1606], ["Si", 0.6667, 0.1667, 0.1606], ["Si", 0.8333, 0.5, 0.1606], ["Si", 0.0, 0.8333, 0.1606], ["Si", 0.0, 0.3333, 0.1606], ["C", 1.0, 0.5, 0.1739], ["C", 0.1667, 0.8333, 0.1739], ["C", 0.0, 0.0, 0.1739], ["C", 0.1667, 0.3333, 0.1739], ["C", 0.3333, 0.6667, 0.1739], ["C", 0.3333, 0.1667, 0.1739], ["C", 0.5, 0.5, 0.1739], ["C", 0.6667, 0.8333, 0.1739], ["C", 0.5, 1.0, 0.1739], ["C", 0.6667, 0.3333, 0.1739], ["C", 0.8333, 0.6667, 0.1739], ["C", 0.8333, 0.1667, 0.1739], ["Si", 1.0, 0.5, 0.2142], ["Si", 0.1667, 0.8333, 0.2142], ["Si", 0.0, 0.0, 0.2142], ["Si", 0.1667, 0.3333, 0.2142], ["Si", 0.3333, 0.6667, 0.2142], ["Si", 0.3333, 0.1667, 0.2142], ["Si", 0.5, 0.5, 0.2142], ["Si", 0.6667, 0.8333, 0.2142], ["Si", 0.5, 1.0, 0.2142], ["Si", 0.6667, 0.3333, 0.2142], ["Si", 0.8333, 0.6667, 0.2142], ["Si", 0.8333, 0.1667, 0.2142], ["C", 0.1667, 0.6667, 0.2276], ["C", 0.3333, 0.0, 0.2276], ["C", 0.1667, 0.1667, 0.2276], ["C", 0.3333, 0.5, 0.2276], ["C", 0.5, 0.8333, 0.2276], ["C", 0.5, 0.3333, 0.2276], ["C", 0.6667, 0.6667, 0.2276], ["C", 0.8333, 0.0, 0.2276], ["C", 0.6667, 0.1667, 0.2276], ["C", 0.8333, 0.5, 0.2276], ["C", 0.0, 0.8333, 0.2276], ["C", 0.0, 0.3333, 0.2276], ["H", 0.1667, 0.6667, 0.2503], ["H", 0.3333, 0.0, 0.2503], ["H", 0.1667, 0.1667, 0.2503], ["H", 0.3333, 0.5, 0.2503], ["H", 0.5, 0.8333, 0.2503], ["H", 0.5, 0.3333, 0.2503], ["H", 0.6667, 0.6667, 0.2503], ["H", 0.8333, 0.0, 0.2503], ["H", 0.6667, 0.1667, 0.2503], ["H", 0.8333, 0.5, 0.2503], ["H", 0.0, 0.8333, 0.2503], ["H", 0.0, 0.3333, 0.2503], ["B", 0.8361, 0.9509, 0.6317], ["B", 0.3477, 0.4604, 0.9498], ["B", 0.0335, 0.7781, 0.8636], ["O", 0.89, 0.9481, 0.7507], ["B", 0.7622, 0.9611, 0.8735], ["O", 0.4541, 0.3238, 0.6595], ["O", 0.1508, 0.2147, 0.7079], ["O", 0.8585, 0.1901, 0.6171], ["O", 0.1887, 0.3935, 0.7415], ["B", 0.1958, 0.9852, 0.8947], ["N", 0.2124, 0.5611, 0.8286], ["Hf", 0.1652, 0.5474, 0.9349], ["Hf", 0.6894, 0.061, 0.8021], ["O", 0.7095, 0.5595, 0.7266], ["O", 0.5626, 0.3488, 0.8906], ["O", 0.2767, 0.6111, 0.7142], ["O", 0.3808, 0.8441, 0.6935], ["N", 0.5271, 0.9824, 0.9653], ["Hf", 0.8282, 0.6217, 0.814], ["N", 0.054, 0.3601, 0.6527], ["O", 0.842, 0.928, 0.8552], ["B", 0.6645, 0.0715, 0.9529], ["B", 0.6731, 0.5158, 0.7541], ["B", 0.7729, 0.4727, 0.953], ["N", 0.4894, 0.5243, 0.9634], ["B", 0.0107, 0.9541, 0.762], ["O", 0.6906, 0.3807, 0.6179], ["B", 0.8353, 0.6608, 0.715], ["O", 0.3416, 0.7045, 0.9675], ["N", 0.5528, 0.5041, 0.6219], ["B", 0.5882, 0.8976, 0.9121], ["B", 0.482, 0.8242, 0.9563], ["Hf", 0.2996, 0.8757, 0.647], ["N", 0.2064, 0.3507, 0.9621], ["O", 0.997, 0.5714, 0.8069], ["O", 0.0774, 0.1995, 0.9062], ["O", 0.4662, 0.812, 0.9255], ["O", 0.6618, 0.0529, 0.9201], ["O", 0.6335, 0.6298, 0.8735], ["O", 0.7727, 0.5548, 0.7749], ["N", 0.1448, 0.9006, 0.8709], ["O", 0.4701, 0.1887, 0.7529], ["O", 0.9274, 0.6608, 0.8541], ["N", 0.6664, 0.6722, 0.9244], ["O", 0.3273, 0.1669, 0.9642], ["B", 0.4831, 0.1619, 0.725], ["B", 0.9491, 0.3195, 0.6299], ["N", 0.3139, 0.443, 0.6459], ["O", 0.0042, 0.7756, 0.6613], ["B", 0.0565, 0.2974, 0.8922], ["N", 0.6551, 0.8532, 0.8919], ["O", 0.3388, 0.8369, 0.786], ["B", 0.2412, 0.5363, 0.7399], ["O", 0.2665, 0.6164, 0.7644], ["B", 0.6964, 0.5122, 0.6229], ["B", 0.1012, 0.5645, 0.8175], ["B", 0.3141, 0.5397, 0.8375], ["O", 0.0981, 0.0713, 0.7788], ["B", 0.5183, 0.962, 0.702], ["B", 0.4326, 0.2405, 0.8937], ["O", 0.0461, 0.9721, 0.6918], ["B", 0.4466, 0.2923, 0.7658], ["O", 0.3387, 0.2477, 0.7854], ["B", 0.59, 0.6692, 0.951], ["O", 0.0056, 0.0212, 0.9647], ["O", 0.9579, 0.1921, 0.7375], ["O", 0.2583, 0.9994, 0.7976], ["O", 0.3358, 0.5159, 0.9246], ["B", 0.0794, 0.773, 0.7379], ["B", 0.5635, 0.5596, 0.8496], ["B", 0.7936, 0.8768, 0.8281], ["B", 0.9596, 0.8361, 0.6818], ["N", 0.3035, 0.137, 0.8979], ["N", 0.4307, 0.6777, 0.6171], ["B", 0.419, 0.2029, 0.6758], ["N", 0.9833, 0.008, 0.6187], ["O", 0.74, 0.2825, 0.8983], ["B", 0.5658, 0.7773, 0.6305], ["B", 0.439, 0.4186, 0.6429], ["N", 0.7019, 0.8621, 0.6161], ["B", 0.8929, 0.2064, 0.8527], ["O", 0.7975, 0.1534, 0.9638], ["O", 0.4635, 0.2369, 0.704], ["O", 0.1371, 0.9353, 0.9228], ["N", 0.223, 0.7857, 0.7372], ["N", 0.7705, 0.4947, 0.9223], ["Hf", 0.1641, 0.1498, 0.9393], ["B", 0.0982, 0.2636, 0.7286], ["B", 0.1505, 0.825, 0.9368], ["O", 0.696, 0.3426, 0.9663], ["B", 0.8654, 0.0643, 0.7503], ["O", 0.9711, 0.6752, 0.7206], ["O", 0.528, 0.4345, 0.7601], ["B", 0.6776, 0.9093, 0.6715], ["N", 0.8073, 0.6175, 0.9627], ["N", 0.2292, 0.6352, 0.6476], ["N", 0.1377, 0.1761, 0.6581], ["O", 0.1587, 0.8358, 0.9655], ["O", 0.8287, 0.7486, 0.6949], ["O", 0.5058, 0.0597, 0.806], ["B", 0.1257, 0.1028, 0.6314], ["B", 0.9827, 0.7412, 0.6323], ["B", 0.6449, 0.7114, 0.8965], ["O", 0.747, 0.0548, 0.7635], ["O", 0.5244, 0.0609, 0.7203], ["O", 0.6783, 0.8874, 0.818], ["O", 0.1591, 0.7224, 0.9219], ["N", 0.8371, 0.6521, 0.6193], ["O", 0.4153, 0.5207, 0.8468], ["B", 0.2873, 0.7439, 0.7141], ["O", 0.0158, 0.5014, 0.9653], ["B", 0.0975, 0.5092, 0.6424], ["O", 0.816, 0.9713, 0.6602], ["B", 0.1053, 0.1163, 0.6858], ["B", 0.3258, 0.5848, 0.6392], ["B", 0.274, 0.7494, 0.7635], ["B", 0.7331, 0.1545, 0.897], ["B", 0.2336, 0.105, 0.788], ["O", 0.0508, 0.8532, 0.7567], ["O", 0.2545, 0.1421, 0.6166], ["O", 0.6269, 0.525, 0.8292], ["N", 0.4524, 0.9612, 0.6195], ["B", 0.6936, 0.3775, 0.9039], ["O", 0.8516, 0.2067, 0.8255], ["N", 0.6126, 0.8012, 0.9645], ["O", 0.5651, 0.7882, 0.6597], ["B", 0.1702, 0.3272, 0.6542], ["N", 0.7821, 0.1056, 0.874], ["O", 0.3513, 0.0649, 0.6668], ["O", 0.054, 0.4103, 0.9048], ["B", 0.7528, 0.613, 0.9335], ["O", 0.0293, 0.2855, 0.8624], ["O", 0.8574, 0.8168, 0.8126], ["N", 0.9878, 0.465, 0.6196], ["N", 0.1217, 0.8113, 0.6186], ["B", 0.3695, 0.9714, 0.7963], ["O", 0.6469, 0.9748, 0.6933]]}, "structure_after_r2scan": {"lattice_angstrom": [[9.228, 5.328, 0.0], [-9.228, 5.328, 0.0], [0.0, 0.0, 47.024]], "sites_fractional": [["Si", 0.0017, 0.5015, 0.5839], ["Si", 0.1615, 0.8306, 0.5843], ["Si", 0.994, 0.9979, 0.5817], ["Si", 0.1665, 0.3344, 0.575], ["Si", 0.3543, 0.6758, 0.5845], ["Si", 0.3206, 0.1607, 0.5835], ["Si", 0.5079, 0.5033, 0.5858], ["Si", 0.6744, 0.8395, 0.5804], ["Si", 0.4911, 0.9942, 0.5855], ["Si", 0.6689, 0.3362, 0.5835], ["Si", 0.8369, 0.6671, 0.5819], ["Si", 0.8332, 0.1685, 0.5822], ["C", 0.1743, 0.6677, 0.5719], ["C", 0.3276, 0.999, 0.5702], ["C", 0.1614, 0.1654, 0.568], ["C", 0.3375, 0.4998, 0.5709], ["C", 0.5066, 0.8388, 0.5684], ["C", 0.496, 0.33, 0.5714], ["C", 0.6682, 0.6665, 0.5694], ["C", 0.836, 0.006, 0.5677], ["C", 0.6638, 0.1659, 0.5716], ["C", 0.8361, 0.5001, 0.5685], ["C", 0.9991, 0.8342, 0.5688], ["C", 0.9995, 0.3353, 0.5685], ["Si", 0.1686, 0.6674, 0.5305], ["Si", 0.3325, 0.9998, 0.53], ["Si", 0.1656, 0.1656, 0.528], ["Si", 0.335, 0.5005, 0.529], ["Si", 0.5005, 0.8347, 0.5292], ["Si", 0.4992, 0.3322, 0.5303], ["Si", 0.6666, 0.6656, 0.5294], ["Si", 0.8335, 0.0009, 0.5285], ["Si", 0.6651, 0.1659, 0.5302], ["Si", 0.8342, 0.5002, 0.5292], ["Si", 0.9994, 0.833, 0.5291], ["Si", 0.9992, 0.3335, 0.5282], ["C", 0.1667, 0.5, 0.516], ["C", 0.3333, 0.8333, 0.516], ["C", 0.1667, 1.0, 0.516], ["C", 0.3333, 0.3333, 0.516], ["C", 0.5, 0.6667, 0.516], ["C", 0.5, 0.1667, 0.516], ["C", 0.6667, 0.5, 0.516], ["C", 0.8333, 0.8333, 0.516], ["C", 0.6667, 1.0, 0.516], ["C", 0.8333, 0.3333, 0.516], ["C", 0.0, 0.6667, 0.516], ["C", 0.0, 0.1667, 0.516], ["Si", 0.1667, 0.5, 0.4757], ["Si", 0.3333, 0.8333, 0.4757], ["Si", 0.1667, 1.0, 0.4757], ["Si", 0.3333, 0.3333, 0.4757], ["Si", 0.5, 0.6667, 0.4757], ["Si", 0.5, 0.1667, 0.4757], ["Si", 0.6667, 0.5, 0.4757], ["Si", 0.8333, 0.8333, 0.4757], ["Si", 0.6667, 1.0, 0.4757], ["Si", 0.8333, 0.3333, 0.4757], ["Si", 0.0, 0.6667, 0.4757], ["Si", 0.0, 0.1667, 0.4757], ["C", 0.1667, 0.6667, 0.4623], ["C", 0.3333, 0.0, 0.4623], ["C", 0.1667, 0.1667, 0.4623], ["C", 0.3333, 0.5, 0.4623], ["C", 0.5, 0.8333, 0.4623], ["C", 0.5, 0.3333, 0.4623], ["C", 0.6667, 0.6667, 0.4623], ["C", 0.8333, 0.0, 0.4623], ["C", 0.6667, 0.1667, 0.4623], ["C", 0.8333, 0.5, 0.4623], ["C", 0.0, 0.8333, 0.4623], ["C", 0.0, 0.3333, 0.4623], ["Si", 0.1667, 0.6667, 0.4221], ["Si", 0.3333, 0.0, 0.4221], ["Si", 0.1667, 0.1667, 0.4221], ["Si", 0.3333, 0.5, 0.4221], ["Si", 0.5, 0.8333, 0.4221], ["Si", 0.5, 0.3333, 0.4221], ["Si", 0.6667, 0.6667, 0.4221], ["Si", 0.8333, 0.0, 0.4221], ["Si", 0.6667, 0.1667, 0.4221], ["Si", 0.8333, 0.5, 0.4221], ["Si", 0.0, 0.8333, 0.4221], ["Si", 0.0, 0.3333, 0.4221], ["C", 1.0, 0.5, 0.4089], ["C", 0.1667, 0.8333, 0.4089], ["C", 0.0, 0.0, 0.4089], ["C", 0.1667, 0.3333, 0.4089], ["C", 0.3333, 0.6667, 0.4089], ["C", 0.3333, 0.1667, 0.4089], ["C", 0.5, 0.5, 0.4089], ["C", 0.6667, 0.8333, 0.4089], ["C", 0.5, 1.0, 0.4089], ["C", 0.6667, 0.3333, 0.4089], ["C", 0.8333, 0.6667, 0.4089], ["C", 0.8333, 0.1667, 0.4089], ["Si", 1.0, 0.5, 0.3686], ["Si", 0.1667, 0.8333, 0.3686], ["Si", 0.0, 0.0, 0.3686], ["Si", 0.1667, 0.3333, 0.3686], ["Si", 0.3333, 0.6667, 0.3686], ["Si", 0.3333, 0.1667, 0.3686], ["Si", 0.5, 0.5, 0.3686], ["Si", 0.6667, 0.8333, 0.3686], ["Si", 0.5, 1.0, 0.3686], ["Si", 0.6667, 0.3333, 0.3686], ["Si", 0.8333, 0.6667, 0.3686], ["Si", 0.8333, 0.1667, 0.3686], ["C", 0.1667, 0.6667, 0.3552], ["C", 0.3333, 0.0, 0.3552], ["C", 0.1667, 0.1667, 0.3552], ["C", 0.3333, 0.5, 0.3552], ["C", 0.5, 0.8333, 0.3552], ["C", 0.5, 0.3333, 0.3552], ["C", 0.6667, 0.6667, 0.3552], ["C", 0.8333, 0.0, 0.3552], ["C", 0.6667, 0.1667, 0.3552], ["C", 0.8333, 0.5, 0.3552], ["C", 0.0, 0.8333, 0.3552], ["C", 0.0, 0.3333, 0.3552], ["H", 0.1667, 0.6667, 0.3324], ["H", 0.3333, 0.0, 0.3324], ["H", 0.1667, 0.1667, 0.3324], ["H", 0.3333, 0.5, 0.3324], ["H", 0.5, 0.8333, 0.3324], ["H", 0.5, 0.3333, 0.3324], ["H", 0.6667, 0.6667, 0.3324], ["H", 0.8333, 0.0, 0.3324], ["H", 0.6667, 0.1667, 0.3324], ["H", 0.8333, 0.5, 0.3324], ["H", 0.0, 0.8333, 0.3324], ["H", 0.0, 0.3333, 0.3324], ["Si", 0.9964, 0.4979, 0.0006], ["Si", 0.1644, 0.8341, 0.9998], ["Si", 0.9992, 0.0021, 0.9992], ["Si", 0.172, 0.3364, 0.9993], ["Si", 0.3335, 0.6709, 0.0024], ["Si", 0.3328, 0.1671, 0.9992], ["Si", 0.4974, 0.501, 0.0002], ["Si", 0.6582, 0.8258, 1.0], ["Si", 0.5025, 0.9969, 0.0008], ["Si", 0.672, 0.3352, 0.0006], ["Si", 0.8311, 0.661, 0.9994], ["Si", 0.827, 0.1627, 0.9997], ["C", 0.1631, 0.6655, 0.0132], ["C", 0.334, 0.9994, 0.0123], ["C", 0.1665, 0.1674, 0.0134], ["C", 0.3324, 0.5023, 0.0143], ["C", 0.4988, 0.8323, 0.0156], ["C", 0.5012, 0.3339, 0.0122], ["C", 0.6668, 0.6648, 0.0133], ["C", 0.8291, 0.9968, 0.0121], ["C", 0.6651, 0.1661, 0.014], ["C", 0.835, 0.5002, 0.0149], ["C", 0.9973, 0.8332, 0.0123], ["C", 0.9987, 0.3303, 0.0115], ["Si", 0.1655, 0.6663, 0.0536], ["Si", 0.3335, 1.0, 0.053], ["Si", 0.1666, 0.1669, 0.0533], ["Si", 0.3332, 0.5002, 0.0538], ["Si", 0.5, 0.8331, 0.0545], ["Si", 0.5003, 0.3335, 0.053], ["Si", 0.6669, 0.6664, 0.0533], ["Si", 0.8323, 0.9991, 0.053], ["Si", 0.6662, 0.1664, 0.0537], ["Si", 0.8338, 0.5003, 0.0541], ["Si", 0.9991, 0.8332, 0.053], ["Si", 0.9996, 0.3323, 0.0529], ["C", 0.1667, 0.5, 0.0668], ["C", 0.3333, 0.8333, 0.0668], ["C", 0.1667, 1.0, 0.0668], ["C", 0.3333, 0.3333, 0.0668], ["C", 0.5, 0.6667, 0.0668], ["C", 0.5, 0.1667, 0.0668], ["C", 0.6667, 0.5, 0.0668], ["C", 0.8333, 0.8333, 0.0668], ["C", 0.6667, 1.0, 0.0668], ["C", 0.8333, 0.3333, 0.0668], ["C", 0.0, 0.6667, 0.0668], ["C", 0.0, 0.1667, 0.0668], ["Si", 0.1667, 0.5, 0.1071], ["Si", 0.3333, 0.8333, 0.1071], ["Si", 0.1667, 1.0, 0.1071], ["Si", 0.3333, 0.3333, 0.1071], ["Si", 0.5, 0.6667, 0.1071], ["Si", 0.5, 0.1667, 0.1071], ["Si", 0.6667, 0.5, 0.1071], ["Si", 0.8333, 0.8333, 0.1071], ["Si", 0.6667, 1.0, 0.1071], ["Si", 0.8333, 0.3333, 0.1071], ["Si", 0.0, 0.6667, 0.1071], ["Si", 0.0, 0.1667, 0.1071], ["C", 0.1667, 0.6667, 0.1205], ["C", 0.3333, 0.0, 0.1205], ["C", 0.1667, 0.1667, 0.1205], ["C", 0.3333, 0.5, 0.1205], ["C", 0.5, 0.8333, 0.1205], ["C", 0.5, 0.3333, 0.1205], ["C", 0.6667, 0.6667, 0.1205], ["C", 0.8333, 0.0, 0.1205], ["C", 0.6667, 0.1667, 0.1205], ["C", 0.8333, 0.5, 0.1205], ["C", 0.0, 0.8333, 0.1205], ["C", 0.0, 0.3333, 0.1205], ["Si", 0.1667, 0.6667, 0.1606], ["Si", 0.3333, 0.0, 0.1606], ["Si", 0.1667, 0.1667, 0.1606], ["Si", 0.3333, 0.5, 0.1606], ["Si", 0.5, 0.8333, 0.1606], ["Si", 0.5, 0.3333, 0.1606], ["Si", 0.6667, 0.6667, 0.1606], ["Si", 0.8333, 0.0, 0.1606], ["Si", 0.6667, 0.1667, 0.1606], ["Si", 0.8333, 0.5, 0.1606], ["Si", 0.0, 0.8333, 0.1606], ["Si", 0.0, 0.3333, 0.1606], ["C", 1.0, 0.5, 0.1739], ["C", 0.1667, 0.8333, 0.1739], ["C", 0.0, 0.0, 0.1739], ["C", 0.1667, 0.3333, 0.1739], ["C", 0.3333, 0.6667, 0.1739], ["C", 0.3333, 0.1667, 0.1739], ["C", 0.5, 0.5, 0.1739], ["C", 0.6667, 0.8333, 0.1739], ["C", 0.5, 1.0, 0.1739], ["C", 0.6667, 0.3333, 0.1739], ["C", 0.8333, 0.6667, 0.1739], ["C", 0.8333, 0.1667, 0.1739], ["Si", 1.0, 0.5, 0.2142], ["Si", 0.1667, 0.8333, 0.2142], ["Si", 0.0, 0.0, 0.2142], ["Si", 0.1667, 0.3333, 0.2142], ["Si", 0.3333, 0.6667, 0.2142], ["Si", 0.3333, 0.1667, 0.2142], ["Si", 0.5, 0.5, 0.2142], ["Si", 0.6667, 0.8333, 0.2142], ["Si", 0.5, 1.0, 0.2142], ["Si", 0.6667, 0.3333, 0.2142], ["Si", 0.8333, 0.6667, 0.2142], ["Si", 0.8333, 0.1667, 0.2142], ["C", 0.1667, 0.6667, 0.2276], ["C", 0.3333, 0.0, 0.2276], ["C", 0.1667, 0.1667, 0.2276], ["C", 0.3333, 0.5, 0.2276], ["C", 0.5, 0.8333, 0.2276], ["C", 0.5, 0.3333, 0.2276], ["C", 0.6667, 0.6667, 0.2276], ["C", 0.8333, 0.0, 0.2276], ["C", 0.6667, 0.1667, 0.2276], ["C", 0.8333, 0.5, 0.2276], ["C", 0.0, 0.8333, 0.2276], ["C", 0.0, 0.3333, 0.2276], ["H", 0.1667, 0.6667, 0.2503], ["H", 0.3333, 0.0, 0.2503], ["H", 0.1667, 0.1667, 0.2503], ["H", 0.3333, 0.5, 0.2503], ["H", 0.5, 0.8333, 0.2503], ["H", 0.5, 0.3333, 0.2503], ["H", 0.6667, 0.6667, 0.2503], ["H", 0.8333, 0.0, 0.2503], ["H", 0.6667, 0.1667, 0.2503], ["H", 0.8333, 0.5, 0.2503], ["H", 0.0, 0.8333, 0.2503], ["H", 0.0, 0.3333, 0.2503], ["B", 0.8364, 0.9521, 0.6318], ["B", 0.3464, 0.4604, 0.9501], ["B", 0.1406, 0.8164, 0.8662], ["O", 0.9452, 0.9735, 0.7526], ["B", 0.7715, 0.9506, 0.8739], ["O", 0.4562, 0.3234, 0.6602], ["O", 0.1724, 0.2022, 0.7084], ["O", 0.8572, 0.1905, 0.6172], ["O", 0.2457, 0.3938, 0.7408], ["B", 0.2435, 0.0148, 0.8979], ["N", 0.2806, 0.529, 0.8331], ["Hf", 0.1643, 0.5418, 0.935], ["Hf", 0.7013, 0.0276, 0.8005], ["O", 0.7465, 0.5993, 0.7389], ["O", 0.5895, 0.3549, 0.8934], ["O", 0.3204, 0.6159, 0.7167], ["O", 0.3847, 0.8413, 0.6949], ["N", 0.5294, 0.9759, 0.9649], ["Hf", 0.9085, 0.6174, 0.821], ["N", 0.0562, 0.3586, 0.6527], ["O", 0.8606, 0.9283, 0.856], ["B", 0.668, 0.0627, 0.9529], ["B", 0.7474, 0.5394, 0.7646], ["B", 0.8331, 0.4815, 0.9554], ["N", 0.4864, 0.5191, 0.9636], ["B", 0.0689, 0.9867, 0.7637], ["O", 0.6902, 0.3783, 0.6179], ["B", 0.8566, 0.6858, 0.7214], ["O", 0.3409, 0.6995, 0.9672], ["N", 0.5532, 0.5024, 0.6221], ["B", 0.5982, 0.8823, 0.9126], ["B", 0.4837, 0.8171, 0.9556], ["Hf", 0.3012, 0.8752, 0.6477], ["N", 0.2004, 0.3591, 0.9624], ["O", 0.0425, 0.5177, 0.8181], ["O", 0.0689, 0.1979, 0.9063], ["O", 0.4707, 0.8019, 0.9247], ["O", 0.6732, 0.037, 0.9211], ["O", 0.7042, 0.6446, 0.875], ["O", 0.8687, 0.5759, 0.7797], ["N", 0.2457, 0.9436, 0.8738], ["O", 0.5057, 0.2116, 0.7537], ["O", 0.0394, 0.6981, 0.8563], ["N", 0.6722, 0.6542, 0.9259], ["O", 0.3235, 0.1721, 0.9649], ["B", 0.5031, 0.1727, 0.726], ["B", 0.9504, 0.3194, 0.6299], ["N", 0.3152, 0.4417, 0.6461], ["O", 0.9875, 0.7545, 0.6622], ["B", 0.0517, 0.2967, 0.8917], ["N", 0.6705, 0.8401, 0.8928], ["O", 0.2741, 0.7877, 0.7913], ["B", 0.2838, 0.5343, 0.7414], ["O", 0.2906, 0.6033, 0.7667], ["B", 0.6964, 0.5096, 0.6232], ["B", 0.1564, 0.5195, 0.8256], ["B", 0.3883, 0.5127, 0.84], ["O", 0.1489, 0.0978, 0.7824], ["B", 0.52, 0.9633, 0.7026], ["B", 0.4555, 0.263, 0.8982], ["O", 0.05, 0.9646, 0.6901], ["B", 0.5052, 0.3074, 0.773], ["O", 0.3942, 0.2573, 0.7922], ["B", 0.5933, 0.6603, 0.9511], ["O", 0.0067, 0.0203, 0.9646], ["O", 0.0006, 0.2132, 0.7394], ["O", 0.2864, 0.0064, 0.8046], ["O", 0.333, 0.5113, 0.9242], ["B", 0.1152, 0.7938, 0.7394], ["B", 0.6425, 0.5471, 0.8541], ["B", 0.8268, 0.8616, 0.8298], ["B", 0.9561, 0.8261, 0.6825], ["N", 0.321, 0.1708, 0.9034], ["N", 0.4315, 0.6761, 0.6174], ["B", 0.4295, 0.2064, 0.6769], ["N", 0.9829, 0.0079, 0.6188], ["O", 0.7498, 0.2688, 0.902], ["B", 0.5663, 0.7793, 0.6308], ["B", 0.4406, 0.4172, 0.6432], ["N", 0.7018, 0.8639, 0.6163], ["B", 0.8849, 0.1917, 0.8528], ["O", 0.7999, 0.1476, 0.9642], ["O", 0.4854, 0.2463, 0.7044], ["O", 0.1566, 0.9456, 0.9226], ["N", 0.2352, 0.7634, 0.7393], ["N", 0.8026, 0.4969, 0.9239], ["Hf", 0.1638, 0.1541, 0.9394], ["B", 0.1389, 0.2678, 0.729], ["B", 0.1582, 0.8286, 0.9369], ["O", 0.7145, 0.3478, 0.9669], ["B", 0.9094, 0.0822, 0.7513], ["O", 0.9957, 0.7062, 0.7238], ["O", 0.6142, 0.4447, 0.7759], ["B", 0.6784, 0.9131, 0.6713], ["N", 0.824, 0.6188, 0.964], ["N", 0.2312, 0.6349, 0.6483], ["N", 0.1386, 0.1746, 0.6582], ["O", 0.1608, 0.8376, 0.9655], ["O", 0.8313, 0.7477, 0.6985], ["O", 0.5028, 0.9912, 0.8016], ["B", 0.1256, 0.1018, 0.6313], ["B", 0.9799, 0.7366, 0.6327], ["B", 0.6767, 0.7075, 0.898], ["O", 0.7826, 0.059, 0.7628], ["O", 0.523, 0.0566, 0.7221], ["O", 0.7173, 0.8658, 0.8148], ["O", 0.1614, 0.7206, 0.9228], ["N", 0.8365, 0.6492, 0.6191], ["O", 0.494, 0.4956, 0.8476], ["B", 0.3067, 0.7364, 0.716], ["O", 0.9824, 0.4957, 0.9643], ["B", 0.1, 0.5081, 0.6426], ["O", 0.8168, 0.9721, 0.6604], ["B", 0.1142, 0.11, 0.6853], ["B", 0.3277, 0.5839, 0.6397], ["B", 0.2671, 0.719, 0.7664], ["B", 0.7381, 0.1398, 0.8984], ["B", 0.2788, 0.1195, 0.7931], ["O", 0.1248, 0.9008, 0.7564], ["O", 0.2551, 0.1414, 0.6166], ["O", 0.7167, 0.5011, 0.8383], ["N", 0.4507, 0.959, 0.6199], ["B", 0.72, 0.3767, 0.907], ["O", 0.8413, 0.1817, 0.8254], ["N", 0.6135, 0.7935, 0.964], ["O", 0.5654, 0.7904, 0.66], ["B", 0.1717, 0.3255, 0.6544], ["N", 0.7801, 0.0906, 0.8743], ["O", 0.3582, 0.066, 0.6688], ["O", 0.0558, 0.414, 0.9043], ["B", 0.7642, 0.5997, 0.9358], ["O", 0.02, 0.2836, 0.8622], ["O", 0.8969, 0.7955, 0.8193], ["N", 0.9903, 0.4655, 0.6198], ["N", 0.1222, 0.8138, 0.6198], ["B", 0.3574, 0.9326, 0.7989], ["O", 0.6493, 0.9829, 0.6926]]}, "definitions": "The barrier for holes is the channel's valence edge less the insulator's, and that for electrons is the insulator's conduction edge less the channel's. By our own rule, the glass's valence edge passes over one filled level for every 20 anions, which in oxides usually puts it 0.2 to 0.7 eV under the highest, and with nitrogen can put it further. Its conduction edge passes over up to as many empty levels that are spread over fewer than ten atoms.", "run_times": ["r²SCAN and HSE06 on the channel's crystal (8 atoms): 8 s on 16 vCPUs (Intel Xeon).", "melt, quench and vibrations of the glass with PET-MAD, 6 runs (134 atoms): 1,932 to 4,497 s each on 4 vCPUs (AMD EPYC, Intel Xeon).", "r²SCAN relaxation of the glass in the DFT code, 6 runs (134 atoms): 381 to 824 s each on 16 vCPUs (AMD EPYC, Intel Xeon).", "levels of the glass in the DFT code, once with HSE06 and twice with dielectric-dependent PBE0, 6 runs (134 atoms): 260 to 467 s each on 16 vCPUs (AMD EPYC).", "melt and quench of the insulator on the channel with PET-MAD, 10 runs (305 atoms): 695 to 1,688 s each on 16 vCPUs (AMD EPYC, Intel Xeon).", "r²SCAN relaxation of the stack in the DFT code, 10 runs (401 atoms): 182 to 498 s each on 16 vCPUs (AMD EPYC, Intel Xeon)."]}